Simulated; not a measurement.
{"formula": "YScFe2Ge2C", "space_group": "Cm", "property": "magnetic ground state among collinear orders", "method": {"name": "r²SCAN", "program": "dft", "known_error": "On metals of V to Ni other than oxides and halides in our tests, it told rightly whether a magnet has a net moment or is an antiferromagnet in 82 of 96, made strong magnets' net moments 14% too large on average, and gave moments to 13 of 22 that have no magnetic order. Its competing phases and elements may have used any of our builds. Put on one zero, their energies agreed within 0.13 meV per atom in nine of ten, but about one magnetic run in fifty ended in another state."}, "notes": ["The moments are spins alone, and a site's is that within a sphere whose radius is about 0.4 of its atom's shortest bond.", "A label such as Fe1 counts that element's sites, in the structure's order.", "r²SCAN puts the magnetic metals Cr, Fe and Co too low in energy beside many of their compounds, so one that has been made can seem unstable, most of all where that element is among its competing phases.", "Plain r²SCAN's moments in the antiferromagnetic metals that we tested were about right where the measured ones are large, but 1 to 2 μB too high where those are about 2 μB or less. Plain r²SCAN also gives moments, small or large, to many metals that have no magnetic order."], "caution": "Some of these results are doubtful; see the notes after them.", "values": {"magnetic_order": "antiferromagnetic", "kind_of_order_is_decided_in_this_method": true, "net_moment_μB_per_formula_unit": 0.0, "site_moments_μB": {"Fe1": [2.27, -2.27], "Fe2": [2.24, -2.24], "Ge1": [0.04, -0.04], "Ge2": [0.03, -0.03]}, "list_of_orders": [{"order": "spins opposed in half of the Fe1–Fe2 pairs at 2.73 Å, all at 3.64 Å and 1/3 at 5.46 Å", "energy_meV_per_magnetic_atom": -194}, {"order": "the ground state's order (spins opposed in none of the Fe1–Fe2 pairs at 2.73 Å, all at 3.64 Å and 2/3 at 5.46 Å)", "energy_meV_per_magnetic_atom": -182}, {"order": "spins opposed in all of the Fe1–Fe2 pairs at 2.73 Å, all at 3.64 Å and all at 5.46 Å", "energy_meV_per_magnetic_atom": -106}, {"order": "spins opposed in all of the Fe1–Fe2 pairs at 2.73 Å, all at 3.64 Å and none at 5.46 Å", "energy_meV_per_magnetic_atom": -102}, {"order": "parallel spins", "energy_meV_per_magnetic_atom": 0}]}, "structure": {"cell": {"a": 10.557, "b": 3.711, "c": 6.878, "beta": 125.32}, "sites": [["Y", "2a", 0, 0, 0], ["Sc", "2a", 0.1246, 0, 0.5612], ["Fe", "2a", 0.3642, 0, 0.209], ["Fe", "2a", 0.7637, 0, 0.3609], ["Ge", "2a", 0.4154, 0, 0.6101], ["Ge", "2a", 0.7069, 0, 0.9455], ["C", "2a", 0.5672, 0, 0.2982]], "relaxed_in": "r²SCAN", "starting_structure": "a calculated one from the Open Quantum Materials Database"}, "ground_state": {"method": "r²SCAN", "program": "dft", "energy_above_hull_meV_per_atom": 16}, "notes_on_the_results": {"notes": ["By their coarse meshes of k-points, the list's energies can be several meV off.", "Spins are parallel out to 2.63 Å, and opposed in all of the Fe1–Fe2 pairs at 3.71 Å and in all at 5.25 Å.", "This is the lowest state found from 28 collinear starts. The list's distances and energies, per Fe, are from rougher runs with fewer k-points, on one structure from earlier in the search, far from the final one. With the two compared states relaxed and with the full k-points, this state lies 139 meV per Fe below parallel spins. The order that is lowest in the list ends 18.5 meV per Fe above this one. The list leaves out further states, from +8.6 up.", "By our own fit to the orders' energies, the couplings compete. So a non-collinear order, which this search leaves out, may be lower."]}}